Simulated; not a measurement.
{"formula": "NiGeF4", "space_group": "Pmn2_1", "property": "infrared spectrum", "method": {"name": "r²SCAN+U (U = 2.4 eV on Ni), from the harmonic vibrations at Γ and the Born charges, with those charges from Berry phases, and with the electronic permittivity in HSE06", "program": "dft", "known_error": "In our tests of r²SCAN on 200 measured infrared and Raman lines of 41 crystals, half of the frequencies were within 1.6% and nine in ten within 7%, soft ones worst, but no intensity was compared with a measurement; none of those tests was on a magnet."}, "notes": ["In our tests HSE06's electronic permittivity was 5% below the measured one in MnO, and 7 to 25% below PBEsol+U's in four oxides.", "By symmetry, the optical modes are 7A2, seen in Raman spectra alone; and 10A1 + 6B1 + 10B2, seen in both Raman and infrared spectra.", "Only a few kinds of bond are examined in naming a mode's motion, so it may also stretch others.", "The lines are at their harmonic, transverse frequencies, and a negative one is imaginary. Stability away from Γ wasn't calculated. Intensities are areas, averaged over directions and for a mole of the formula as it's written. A relative one has the largest as 100, and is null where symmetry forbids the line. Brackets give the direction of the field that is absorbed. Only the main shares of the kinetic energy are given.", "The remaining notes are on the crystal's structure and ground state.", "In our tests on five chlorides and bromides, the gap in r²SCAN with a U was up to 1.5 eV too narrow. We have tested no fluoride, whose gap may be several eV too narrow.", "r²SCAN+U can choose the wrong magnetic order, or give one to a crystal that really has none."], "caution": "Some of these results are doubtful; see the notes after them.", "structure": {"cell": {"a": 5.53, "b": 6.774, "c": 4.862}, "sites": [["Ni", "2a", 0, 0.035, 0], ["Ge", "2a", 0, 0.6687, 0.4266], ["F", "2a", 0, 0.293, 0.1436], ["F", "2a", 0, 0.7925, 0.7646], ["F", "4b", 0.2201, 0.874, 0.2638]], "relaxed_in": "r²SCAN+U (U = 2.4 eV on Ni)", "starting_structure": "a calculated one from the Alexandria database"}, "values": {"infrared_active_lines": 26, "strongest_line_cm-1": null, "as_calculated_for_the_unstable_structure": {"strongest_line_cm-1": 498, "its_intensity_km_per_mol": 333, "total_intensity_km_per_mol": 1601, "highest_polar_longitudinal_frequency_cm-1": 597, "lines": [{"frequency_cm-1": -97, "symmetry": "A2", "relative_intensity": null, "raman_active": true, "kinetic_energy": "F 59%, Ge 40%"}, {"frequency_cm-1": -89, "symmetry": "B1 (∥ a)", "relative_intensity": 36, "raman_active": true, "kinetic_energy": "F 61%, Ge 38%"}, {"frequency_cm-1": 86, "symmetry": "B2 (∥ b)", "relative_intensity": 0, "raman_active": true, "kinetic_energy": "Ge 63%, F 32%"}, {"frequency_cm-1": 91, "symmetry": "A2", "relative_intensity": null, "raman_active": true, "kinetic_energy": "F 53%, Ge 44%"}, {"frequency_cm-1": 96, "symmetry": "A1 (∥ c)", "relative_intensity": 6, "raman_active": true, "kinetic_energy": "F 85%"}, {"frequency_cm-1": 123, "symmetry": "A2", "relative_intensity": null, "raman_active": true, "kinetic_energy": "F 80%, Ni 17%"}, {"frequency_cm-1": 126, "symmetry": "B2 (∥ b)", "relative_intensity": 0, "raman_active": true, "kinetic_energy": "F 78%, Ni 16%"}, {"frequency_cm-1": 128, "symmetry": "A1 (∥ c)", "relative_intensity": 0, "raman_active": true, "kinetic_energy": "F 68%, Ni 31%"}, {"frequency_cm-1": 154, "symmetry": "A1 (∥ c)", "relative_intensity": 0, "raman_active": true, "kinetic_energy": "Ge 68%, F 24%"}, {"frequency_cm-1": 159, "symmetry": "B2 (∥ b)", "relative_intensity": 7, "raman_active": true, "kinetic_energy": "F 73%, Ni 18%"}, {"frequency_cm-1": 164, "symmetry": "B1 (∥ a)", "relative_intensity": 9, "raman_active": true, "kinetic_energy": "F 70%, Ni 25%"}, {"frequency_cm-1": 179, "symmetry": "A1 (∥ c)", "relative_intensity": 4, "raman_active": true, "kinetic_energy": "Ni 44%, Ge 38%, F 18%"}, {"frequency_cm-1": 180, "symmetry": "B1 (∥ a)", "relative_intensity": 4, "raman_active": true, "kinetic_energy": "F 73%, Ni 25%"}, {"frequency_cm-1": 200, "symmetry": "A2", "relative_intensity": null, "raman_active": true, "kinetic_energy": "F 93%"}, {"frequency_cm-1": 217, "symmetry": "B1 (∥ a)", "relative_intensity": 0, "raman_active": true, "kinetic_energy": "F 79%"}, {"frequency_cm-1": 234, "symmetry": "A1 (∥ c)", "relative_intensity": 16, "raman_active": true, "kinetic_energy": "F 45%, Ni 35%, Ge 20%"}, {"frequency_cm-1": 239, "symmetry": "B2 (∥ b)", "relative_intensity": 14, "raman_active": true, "kinetic_energy": "F 47%, Ge 36%, Ni 17%"}, {"frequency_cm-1": 252, "symmetry": "B2 (∥ b)", "relative_intensity": 3, "raman_active": true, "kinetic_energy": "F 51%, Ni 28%, Ge 21%"}, {"frequency_cm-1": 258, "symmetry": "A2", "relative_intensity": null, "raman_active": true, "kinetic_energy": "Ni 54%, F 45%", "motion": "stretches Ni–F"}, {"frequency_cm-1": 272, "symmetry": "A1 (∥ c)", "relative_intensity": 5, "raman_active": true, "kinetic_energy": "F 88%"}, {"frequency_cm-1": 287, "symmetry": "B1 (∥ a)", "relative_intensity": 36, "raman_active": true, "kinetic_energy": "F 96%", "motion": "stretches Ge–F"}, {"frequency_cm-1": 300, "symmetry": "B2 (∥ b)", "relative_intensity": 2, "raman_active": true, "kinetic_energy": "Ni 49%, F 46%"}, {"frequency_cm-1": 304, "symmetry": "A2", "relative_intensity": null, "raman_active": true, "kinetic_energy": "F 72%, Ni 20%"}, {"frequency_cm-1": 344, "symmetry": "A1 (∥ c)", "relative_intensity": 65, "raman_active": true, "kinetic_energy": "F 82%, Ge 17%", "motion": "stretches Ge–F"}, {"frequency_cm-1": 349, "symmetry": "B2 (∥ b)", "relative_intensity": 44, "raman_active": true, "kinetic_energy": "F 81%", "motion": "stretches Ge–F"}, {"frequency_cm-1": 359, "symmetry": "A2", "relative_intensity": null, "raman_active": true, "kinetic_energy": "F 97%", "motion": "stretches Ni–F"}, {"frequency_cm-1": 376, "symmetry": "B1 (∥ a)", "relative_intensity": 54, "raman_active": true, "kinetic_energy": "F 84%", "motion": "stretches Ni–F"}, {"frequency_cm-1": 445, "symmetry": "A1 (∥ c)", "relative_intensity": 8, "raman_active": true, "kinetic_energy": "F 90%", "motion": "stretches Ni–F"}, {"frequency_cm-1": 460, "symmetry": "B2 (∥ b)", "relative_intensity": 0, "raman_active": true, "kinetic_energy": "F 87%", "motion": "stretches Ni–F"}, {"frequency_cm-1": 494, "symmetry": "A1 (∥ c)", "relative_intensity": 41, "raman_active": true, "kinetic_energy": "F 76%, Ni 21%", "motion": "stretches Ni–F"}, {"frequency_cm-1": 498, "symmetry": "B2 (∥ b)", "relative_intensity": 100, "raman_active": true, "kinetic_energy": "F 77%, Ni 18%", "motion": "stretches Ni–F"}, {"frequency_cm-1": 539, "symmetry": "B2 (∥ b)", "relative_intensity": 2, "raman_active": true, "kinetic_energy": "F 92%", "motion": "stretches Ni–F and Ge–F"}, {"frequency_cm-1": 557, "symmetry": "A1 (∥ c)", "relative_intensity": 25, "raman_active": true, "kinetic_energy": "F 87%", "motion": "stretches Ge–F and Ni–F"}]}}, "ground_state": {"method": "r²SCAN+U", "program": "dft", "energy_above_hull_meV_per_atom": 173, "magnetic_order": "antiferromagnetic"}, "notes_on_the_results": {"notes": ["No line or strength counts as a value, since the structure is unstable.", "The Born charges, as means over directions and each element's atoms, are 2.15 for Ni, 2.54 for Ge and −1.17 for F. A line's dipole needn't follow from the mean Born charges, since their principal values run from −2.53 to −0.44 for F.", "An imaginary frequency means that in r²SCAN+U the crystal would distort along that vibration. Moving the atoms along the vibration at 97i cm⁻¹ would lower the space group to P2_1.", "The remaining notes are on the crystal's structure and ground state.", "The crystal's relaxation moved far from the starting structure."]}, "run_times": {"this_property": ["r²SCAN+U finite-difference Γ-point phonons with their ground state (24 atoms, 24 k-points, spin-polarised): 53 min on 16 vCPUs (Intel Xeon).", "r²SCAN+U single point with Berry-phase polarisation (24 atoms, 40 k-points, spin-polarised): 41 s on 4 vCPUs (Intel Xeon).", "r²SCAN+U single point with Berry-phase polarisation, 22 runs (24 atoms, 40 k-points, spin-polarised): 16 to 51 s each on 16 vCPUs, summing to 13 min.", "HSE06 single point (24 atoms, 8 k-points, spin-polarised): 45 s on 16 vCPUs (Intel Xeon).", "HSE06 DFPT permittivity and Born charges with their ground state (24 atoms, 8 k-points, further k-points of its own for the field's response, spin-polarised): 7.2 min on 32 vCPUs (Intel Xeon).", "Together these used 22 vCPU-hours."]}}